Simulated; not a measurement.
{"formula": "Na2CuH3", "space_group": "Cmce", "property": "point defect", "of": {"defect": "interstitial Na"}, "method": {"name": "r²SCAN supercell at one k-point, searched from several starting structures in PBEsol, corrected for its size, and set against HSE06's band edges", "program": "VASP 6.6.1, with our DFT code for the band edges and the permittivity, and pydefect 0.10.1 for the correction"}, "notes": ["Charges from +1 to −1 were calculated, in a supercell of 96 atoms whose images lie 10.1 Å apart. There, at one mean-value k-point, away from Γ, VASP relaxed seven defect structures with PBEsol, and then, with r²SCAN, the best at each charge that the defect held. A relaxation stops, often at its first step in the second functional, once it is predicted to gain under 4 meV more in the first or 8 meV in the second, and that gain is counted. One that runs out of steps may have up to 50 meV left. The size correction (after Kumagai and Oba) uses a static permittivity of 9.9 to 12.4 by axis.", "Only its likeliest places were calculated, so a lower one may have been missed. Only the nearest neighbours are listed, so longer bonds may be left out. HSE06 often makes so wide a gap too narrow, by a few tenths of an eV or, in the widest, by over 2 eV, so levels may lie further from one edge or both than is given, and one just inside the true gap may be missed. The edges' error also passes into the formation energies of charged states, and of those with a shallow or localised carrier.", "The remaining notes are on the crystal's structure and ground state.", "The gap in r²SCAN is typically 20 to 30% too narrow, by our tests."], "caution": "Some of these results are doubtful; see the notes after them.", "values": {"host_band_gap_eV": 3.65, "stable_charges": null, "transition_levels": [{"charges": "+1/0", "above_valence_band_eV": null, "below_conduction_band_eV": null}], "formation_energy_with_fermi_level_at_valence_band_top_eV": {"+1": -0.36, "0": null}, "formation_energy_with_fermi_level_in_mid_gap_eV": null, "growth_for_these_energies": {"chemical_potentials_from_elements_at_0_K_eV": {"Na": -0.38}, "in_equilibrium_with": ["elemental Cu", "solid NaH from the Materials Project"]}, "unpaired_electrons": {"+1": 0, "0": 1}}, "structure": {"cell": {"a": 5.058, "b": 9.865, "c": 11.423}, "sites": [["Na", "8f", 0, 0.0472, 0.1527], ["Na", "8f", 0, 0.1508, 0.5708], ["Cu", "8f", 0, 0.2462, 0.3298], ["H", "8e", 0.25, 0.303, 0.25], ["H", "8f", 0, 0.0868, 0.366], ["H", "8f", 0, 0.1553, 0.9456]], "relaxed_in": "r²SCAN", "starting_structure": "a guess, made by putting other elements into another crystal's structure, and relaxing or resizing it with learned potentials"}, "ground_state": {"method": "r²SCAN", "program": "our DFT code", "energy_above_hull_meV_per_atom": 0, "magnetic_order": "none"}, "notes_on_the_results": {"notes": ["Aligned by the mean electrostatic potential, HSE06's valence-band top lies 0.68 eV below r²SCAN's, and its conduction-band bottom 0.06 eV above r²SCAN's, whose gap is 2.90 eV with the supercell's settings. Unless it is said below, a deep level stays put while those edges move, so its depth changes by that edge's shift.", "At a charge of +1, it has 5 H at 2.20 to 2.62 Å and 2 Na at 2.63 Å, and 2 Na atoms have moved 0.8 Å away from it. At a charge of −1, it has 4 H at 2.03 to 2.30 Å, and one H atom has moved 1.6 Å towards it. At a charge of 0 the defect has the localised electron. It is shared by two Cu, which close from 2.87 to 2.58 Å and hold 27% of its orbital each.", "By these energies the crystal can't form from H₂ at 1000 K and 1 bar (−0.71 eV for H), so the growth that needs the least of that gas is taken, whether or not it is the best. From its element at 0 K, whatever else that would form, it costs 0.38 eV less.", "The following capture's numbers are only for information, and aren't settled, since the energy of one of its two charges isn't. At a charge of 0 the defect can capture a hole from the valence-band top, which frees 2.82 eV. The atoms then move, by 2.2 amu^½ Å in mass-weighted distance, and give 0.98 eV to phonons, so the emission peaks at 1.84 eV. Of that relaxation, 0.24 eV is the correction for the cell's size, mostly for the ions' polarisation beyond it. The motion and its forces are only those within the cell. By the forces that set off that motion, the phonons' mean energy is 121 meV, and so the Huang–Rhys factor is 8.1. That makes the band 0.81 eV wide at half its height in the cold, and 0.82 eV at 300 K. The two states' parabolas cross 0.86 eV up, which is the classical barrier to capture without light. Any error in HSE06's gap passes into these energies.", "At a charge of −1 the defect has more electrons than its kind usually holds. The extra electrons may be trapped on the host's atoms beside it, and no run shows whether they would be lower if trapped far away.", "At a charge of 0 the electron is loosely trapped. In our tests such ones came out up to 1.1 eV deeper than in HSE06, so that charge's energy and levels aren't settled. A charge more negative than 0 would be unusual for this defect, and isn't counted. That charge may be the lowest in mid-gap, so the energy there isn't settled. Whether a charge more negative than 0 is stable isn't known, since that turns on an energy that this method can't give.", "These numbers aren't settled, and are only for information. The charges that came out stable are +1, 0 and −1. With the Fermi level at the valence-band top, the formation energy came out at 2.46 eV at a charge of 0 and 5.95 eV at −1. A localised carrier's energy is from an orbital of the distorted cell without it, and moves with its band edge from r²SCAN to HSE06. Counted from the valence-band top, the runs put the level (+1/0) at 2.82 eV and the level (0/−1) at 3.48 eV. In mid-gap the formation energy came out at 1.47 eV.", "With the Fermi level less than 0.36 eV above the valence-band top its energy is below zero, so it would form until it had pushed the Fermi level back.", "The remaining notes are on the crystal's structure and ground state.", "Learned potentials relaxed some other structures of this formula and put them higher, and DFT didn't calculate them, so one may still be lower."], "on_the_method": {"known_error": "This sort of defect wasn't checked systematically, but donors' levels deeper than 0.1 eV were 0.4 eV from measured ones on average, and anion vacancies' 0.6 eV; formation energies were 0.5 eV off for Schottky and Frenkel pairs, nearly all in halides, and a like calculation of neutral oxygen vacancies was 0.8 eV off."}}, "run_times": {"this_property": ["Our DFT code, r²SCAN single point (24 atoms, 30 k-points): 9 s on 4 vCPUs (Intel Xeon).", "Our DFT code, HSE06 single point with band energies (24 atoms, 30 k-points, bands at 2 k-points): 54 s on 16 vCPUs (AMD EPYC).", "Our DFT code, r²SCAN single point with band energies (24 atoms, 108 k-points, bands at 4 k-points): 18 s on 4 vCPUs (Intel Xeon).", "Our DFT code, r²SCAN DFPT Γ-point phonons, permittivity and Born charges with their ground state (24 atoms, 81 k-points, further k-points of its own for the field's response): 84 s on 16 vCPUs (Intel Xeon).", "pydefect, finite-size charge corrections, 12 runs: 2 to 4 s each on 4 vCPUs (AMD EPYC), summing to 29 s.", "Its runs, timed or not, include those on the perfect crystal, and any on an element, but not those behind its hull of competing phases."]}}